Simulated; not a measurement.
{"formula": "AgZn3GaS5", "space_group": "P1", "property": "surface energy and band edges", "of": {"face": "(0 1 2)", "terminations": ["AgS, with Ga at 0.57 Å beneath it as cut", "AgS, with ZnS at 0.62 Å beneath it as cut"]}, "method": {"name": "r²SCAN on a slab", "program": "dft"}, "notes": ["The slab's two sides differ, so its energy and stress are their means, and any pair of numbers is in the order of the terminations.", "The slab is bare and stoichiometric. A learned potential (PET-OMat) chose its cut.", "The remaining notes are on the crystal's structure and ground state.", "r²SCAN puts Cu's and Ag's filled d levels too high, so such a compound's gap is typically 0.6 to 1.1 eV too narrow, and can close."], "caution": "Some of these results are doubtful; see the notes after them.", "structure": {"cell": {"a": 6.339, "b": 6.667, "c": 10.193, "alpha": 70.97, "beta": 90, "gamma": 89.96}, "sites": [["Ag", "1a", 0, 0, 0], ["Ag", "1a", 0.4981, 0.1329, 0.4015], ["Zn", "1a", 0.0056, 0.7866, 0.407], ["Zn", "1a", 0.0064, 0.4077, 0.1982], ["Zn", "1a", 0.497, 0.3434, 0.9973], ["Zn", "1a", 0.5087, 0.9243, 0.8072], ["Zn", "1a", 0.512, 0.5241, 0.6027], ["Zn", "1a", 1.0029, 0.596, 0.8029], ["Ga", "1a", 0.0052, 0.1915, 0.6002], ["Ga", "1a", 0.5057, 0.7268, 0.2027], ["S", "1a", 0.1007, 0.1283, 0.4016], ["S", "1a", 0.1356, 0.5154, 0.6051], ["S", "1a", 0.1349, 0.3567, 1.0011], ["S", "1a", 0.1393, 0.9303, 0.784], ["S", "1a", 0.1457, 0.7206, 0.2161], ["S", "1a", 0.6025, 0.9985, 0.0085], ["S", "1a", 0.6338, 0.6, 0.7976], ["S", "1a", 0.6369, 0.7737, 0.4], ["S", "1a", 0.6377, 0.4181, 0.1877], ["S", "1a", 0.6456, 0.1926, 0.6179]], "relaxed_in": "r²SCAN", "starting_structure": "a calculated one from the Materials Project", "slab": {"atoms": 100, "thickness_A": 23.1, "surface_cell": {"a": 6.34, "b": 13.89, "gamma": 90.0}}}, "values": {"mean_surface_energy_J_per_m2": null, "ionisation_energy_eV": null, "electron_affinity_eV": null}, "ground_state": {"method": "r²SCAN", "program": "dft", "energy_above_hull_meV_per_atom": 13, "magnetic_order": "none"}, "notes_on_the_results": {"notes": ["As cut, the slab has an electric field inside, from a polar cut or from charge that passes between its sides, and it wasn't relaxed. Another termination of this face needn't have one. Such a field tilts a slab's levels, and makes its energy depend on its thickness. So its figures are unreliable, and none is given as a value.", "The cut breaks 4.5 Zn–S (2.33 to 2.40 Å), 2.3 Ag–S (2.54 to 2.55 Å) and 2.3 Ga–S (2.27 to 2.28 Å) bonds per nm², for the two new faces together."], "on_the_method": {"known_error": "None applies, since it gives no value."}}, "run_times": {"this_property": ["The learned potential PET-OMat, first guess at the structure, which DFT may not use (20 atoms): 10 s on 4 vCPUs (AMD EPYC).", "The learned potential PET-OMat, screening and relaxations of candidate slabs, 6 runs (at most 128 atoms): from 86 s (1 face) to 9.2 min (19 faces) on 16 vCPUs, summing to 21 min.", "r²SCAN single point, 27 runs: from 15 s (20 atoms, 64 k-points) to 13 min (100 atoms, 36 k-points, cell with vacuum) on 16 vCPUs (AMD EPYC), summing to 81 min.", "r²SCAN single point, 4 runs (20 atoms): from 20 s (32 k-points) to 39 s (48 k-points) on 4 vCPUs, summing to 1.8 min.", "r²SCAN relaxation in a fixed cell, 2 runs (3 k-points, cell with vacuum, 5 steps): 58 s (80 atoms) and 99 s (120 atoms) on 16 vCPUs (AMD EPYC).", "r²SCAN single point with band energies (120 atoms, 8 k-points, bands at 11 k-points, cell with vacuum): 6.6 min on 16 vCPUs (AMD EPYC).", "r²SCAN single point with band energies, 2 runs (20 atoms, 24 k-points, bands at 1 k-point): 31 s each on 4 vCPUs (AMD EPYC).", "HSE06 single point (20 atoms, 24 k-points): 31 s on 16 vCPUs (AMD EPYC).", "HSE06 single point (80 atoms, 2 k-points, cell with vacuum): 26 min on 16 vCPUs (AMD EPYC).", "Together these used 37 vCPU-hours.", "These runs were for 11 cuts of its faces together."]}}